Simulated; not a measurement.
{"material": "P-3m1 Sc₂C(0001) on P6₃/mmc Ti(0001)", "family": "joints between two conductors", "design": {"substrate": "Ti", "film": "Sc2C", "fit": 1}, "method": "One abrupt interface between two stoichiometric slabs in vacuum, at 0 K, with the film strained to the substrate. Indices are on the axes of each space group's standard setting. Each crystal was relaxed beforehand in r²SCAN+rVV10 in VASP. The learned potential PET-MAD ranked its faces and endings, and with D3 chose the arrangement, and but for magnetic metals and some other magnets set the film's thinning and inner displacements and each slab's far face, which DFT holds as they are. r²SCAN+rVV10 in our DFT code (PAW, 480 eV, dipole correction) relaxed up to 6 Å on each side of the interface, and the same atoms of each slab alone, for up to three pairs of endings. The values are those of the pair with the highest work of separation less the cost of its two cuts, which is the potential's less what the bare slabs gain in DFT.", "check_against_measurements": {"summary": "The works were compared with published values for 30 pairs. The 6 pairs of solid elements, whose values rest on estimated surface energies, were 0.27 J/m² off (root mean square), but the 24 of a metal on a carbide, nitride or boride, mostly measured as liquid drops and then raised by 28% (the median by which the solid metals' calculated surface energies exceed their liquids' measured surface tensions), were 1.3 J/m² too high on average, and their differences hardly beat predicting none (1.15 against 1.26 J/m²). The work functions of 41 faces, nearly all of elements, were 0.31 eV off, and 0.11 eV too low on average. Works between other compounds, and the distance, are unchecked. About a fifth of the library was added after this comparison: most of its magnets, ordered alloys and semimetals, every crystal of over 24 atoms, and those with Pr, Nd or a noble gas.", "properties": {"work of separation": {"bar": "missed, with an error in a change of 1.18 J/m², against a bar of 0.45 and 1.44 for predicting no change", "least_change_taken_as_resolved": "1.45 J/m²"}, "contact potential": {"bar": "missed, with an error in a change of 0.41 eV, against a bar of 0.30 and 0.82 for predicting no change", "least_change_taken_as_resolved": "0.45 eV"}}}, "warnings": ["Nothing tests how far the two crystals would react in time, or whether this interface could be grown. Other faces, endings or oxygen contents can give very different values."], "substrate": {"formula": "Ti", "space_group": "P6_3/mmc", "lattice_lengths_A": [2.93, 2.93, 4.638], "face": "(0001)", "cells_in_the_ending": 1, "outer_planes_before_relaxing": "Ti, Ti at 2.3 Å", "bare_work_function_eV": 4.68}, "film": {"formula": "Sc2C", "space_group": "P-3m1", "lattice_lengths_A": [3.322, 3.322, 5.645], "face": "(0001)", "cells_in_the_ending": 1, "outer_planes_before_relaxing": "Sc, C at 1.2 Å, Sc at 2.5 Å", "on_the_relaxed_bare_face": "each element's outermost atom lies at a depth of 0.0 Å for Sc and 1.1 Å for C", "note": "The lattice lengths are the unstrained crystal's, and the bare levels the strained film's.", "bare_work_function_eV": 4.22}, "fit": "7 cells of Sc₂C(0001) on 9 of Ti(0001), with [1-540] along [11-20], in 66.9 Å² and 108 atoms; the film is strained by +0.0% and +0.0% in the plane and +0.3% along its normal", "values": {"work_of_separation_J_per_m2": 3.26, "shortest_distance_across_A": 2.93, "contact_potential_eV": -0.46}, "standard_errors": {}, "definitions": {"work_of_separation_J_per_m2": "The energy to part the interface into two relaxed slabs, with the film still strained.", "shortest_distance_across_A": "The shortest distance between an atom of the substrate and one of the film.", "contact_potential_eV": "The film's work function less the substrate's, on the bare faces that join."}, "search": ["the learned potential PET-MAD, with D3's dispersion, relaxed 32 placings, and has a work of separation of 3.38 J/m² for this one", "Ti ends, before relaxing and in one cell of its face, in Ti, Ti at 2.3 Å", "Sc₂C ends, before relaxing and in one cell of its face, in Sc, C at 1.2 Å, Sc at 2.5 Å"], "other_endings": [], "bonding": "shortest distance across 2.93 Å (Sc–Ti, the film's atom first); contacts within 1.17 times their covalent radii and 0.7 Å of both atoms' shortest: Sc–Ti 26.9 per nm² at 2.93–3.62 Å", "structure": {"cell_A": [[8.79, 0.0, 0.0], [-4.395, 7.612, 0.0], [0.0, 0.0, 40.32]], "symbols": "Ti Ti Ti Ti Ti Ti Ti Ti Ti Ti Ti Ti Ti Ti Ti Ti Ti Ti Ti Ti Ti Ti Ti Ti Ti Ti Ti Ti Ti Ti Ti Ti Ti Ti Ti Ti Ti Ti Ti Ti Ti Ti Ti Ti Ti Sc C Sc Sc C Sc Sc C Sc Sc C Sc Sc C Sc Sc C Sc Sc C Sc Sc C Sc Sc C Sc Sc C Sc Sc C Sc Sc C Sc Sc C Sc Sc C Sc Sc C Sc Sc C Sc Sc C Sc Sc C Sc Sc C Sc Sc C Sc Sc C Sc", "substrate_atoms": 45, "positions_from_the_learned_potential_A": [[1.46, 0.85, 7.46], [0.0, 1.69, 9.63], [1.46, 0.85, 11.99], [-0.01, 1.66, 14.32], [1.46, 0.83, 16.6], [-0.01, 3.38, 7.46], [-1.46, 4.23, 9.63], [-0.0, 3.38, 11.99], [-1.41, 4.23, 14.33], [0.08, 3.28, 16.61], [-1.47, 5.92, 7.46], [-2.93, 6.77, 9.63], [-1.46, 5.92, 11.99], [-2.92, 6.76, 14.35], [-1.43, 5.9, 16.6], [4.39, 0.85, 7.46], [2.93, 1.69, 9.63], [4.39, 0.85, 11.99], [2.91, 1.72, 14.34], [4.37, 0.9, 16.52], [2.92, 3.38, 7.46], [1.46, 4.23, 9.63], [2.93, 3.38, 11.99], [1.48, 4.22, 14.34], [2.97, 3.46, 16.62], [1.46, 5.92, 7.46], [0.0, 6.77, 9.63], [1.46, 5.92, 11.99], [0.0, 6.78, 14.33], [1.37, 5.89, 16.62], [7.32, 0.85, 7.46], [5.86, 1.69, 9.63], [7.32, 0.85, 11.99], [5.87, 1.68, 14.29], [7.29, 0.77, 16.51], [5.85, 3.38, 7.46], [4.39, 4.23, 9.63], [5.86, 3.38, 11.99], [4.43, 4.21, 14.32], [5.95, 3.36, 16.51], [4.39, 5.92, 7.46], [2.93, 6.77, 9.63], [4.39, 5.92, 11.99], [2.93, 6.71, 14.33], [4.4, 5.89, 16.6], [1.49, 4.17, 32.86], [3.37, 3.8, 31.7], [2.12, 2.35, 30.43], [1.46, 4.2, 27.41], [3.35, 3.83, 26.18], [2.09, 2.38, 24.95], [1.48, 4.2, 21.79], [3.37, 3.83, 20.58], [2.1, 2.38, 19.35], [-1.02, 6.34, 32.86], [0.86, 5.98, 31.7], [-0.39, 4.53, 30.43], [-1.05, 6.37, 27.41], [0.84, 6.01, 26.18], [-0.42, 4.56, 24.95], [-1.03, 6.37, 21.79], [0.85, 6.01, 20.58], [-0.4, 4.56, 19.34], [-1.65, 3.08, 32.86], [0.23, 2.72, 31.7], [7.77, 1.27, 30.43], [-1.67, 3.11, 27.41], [0.21, 2.75, 26.18], [7.74, 1.3, 24.95], [-1.66, 3.1, 21.79], [0.23, 2.74, 20.58], [7.76, 1.28, 19.33], [0.86, 0.9, 32.86], [2.74, 0.54, 31.7], [-2.9, 6.7, 30.43], [0.84, 0.94, 27.41], [2.72, 0.57, 26.18], [-2.93, 6.73, 24.95], [0.85, 0.93, 21.79], [2.73, 0.57, 20.6], [-2.91, 6.73, 19.33], [4.63, 5.25, 32.86], [-2.28, 4.89, 31.7], [5.26, 3.44, 30.43], [4.6, 5.28, 27.41], [-2.3, 4.92, 26.18], [5.23, 3.47, 24.95], [4.63, 5.28, 21.79], [-2.28, 4.92, 20.6], [5.26, 3.48, 19.33], [4.0, 1.99, 32.86], [5.88, 1.63, 31.7], [4.63, 0.18, 30.43], [3.98, 2.02, 27.41], [5.86, 1.66, 26.18], [4.61, 0.21, 24.95], [4.0, 2.02, 21.79], [5.88, 1.66, 20.59], [4.61, 0.21, 19.33], [2.12, 7.43, 32.86], [4.0, 7.07, 31.7], [2.75, 5.62, 30.43], [2.09, 7.46, 27.41], [3.98, 7.1, 26.18], [2.72, 5.64, 24.95], [2.11, 7.46, 21.79], [3.99, 7.09, 20.6], [2.75, 5.64, 19.34]], "relaxed_positions_A": [[1.46, 0.85, 7.46], [0.0, 1.69, 9.63], [1.46, 0.85, 11.99], [-0.02, 1.67, 14.32], [1.44, 0.85, 16.55], [-0.01, 3.38, 7.46], [-1.46, 4.23, 9.63], [0.0, 3.38, 11.99], [-1.44, 4.24, 14.32], [0.04, 3.32, 16.55], [-1.47, 5.92, 7.46], [-2.93, 6.77, 9.63], [-1.46, 5.92, 11.99], [-2.94, 6.77, 14.32], [-1.46, 5.93, 16.54], [4.39, 0.85, 7.46], [2.93, 1.69, 9.63], [4.39, 0.85, 11.99], [2.9, 1.72, 14.32], [4.35, 0.9, 16.5], [2.92, 3.38, 7.46], [1.46, 4.23, 9.63], [2.93, 3.38, 11.99], [1.46, 4.23, 14.32], [2.95, 3.46, 16.55], [1.46, 5.92, 7.46], [0.0, 6.77, 9.63], [1.46, 5.92, 11.99], [-0.01, 6.79, 14.31], [1.38, 5.92, 16.55], [7.32, 0.85, 7.46], [5.86, 1.69, 9.63], [7.32, 0.85, 11.99], [5.85, 1.7, 14.31], [7.28, 0.8, 16.5], [5.85, 3.38, 7.46], [4.39, 4.23, 9.63], [5.86, 3.38, 11.99], [4.41, 4.23, 14.31], [5.91, 3.39, 16.5], [4.39, 5.92, 7.46], [2.93, 6.77, 9.63], [4.39, 5.92, 11.99], [2.91, 6.74, 14.32], [4.39, 5.91, 16.54], [1.43, 4.11, 32.92], [3.31, 3.75, 31.76], [2.06, 2.3, 30.49], [1.4, 4.14, 27.47], [3.29, 3.78, 26.24], [2.03, 2.33, 25.0], [1.49, 4.2, 21.79], [3.37, 3.84, 20.58], [2.11, 2.38, 19.33], [-1.08, 6.29, 32.92], [0.8, 5.92, 31.76], [-0.45, 4.47, 30.49], [-1.11, 6.32, 27.47], [0.78, 5.95, 26.24], [-0.48, 4.5, 25.0], [-1.02, 6.37, 21.8], [0.86, 6.01, 20.58], [-0.41, 4.56, 19.33], [-1.71, 3.02, 32.92], [0.17, 2.66, 31.76], [7.71, 1.21, 30.49], [-1.74, 3.05, 27.47], [0.15, 2.69, 26.24], [7.68, 1.24, 25.0], [-1.65, 3.11, 21.81], [0.23, 2.74, 20.59], [7.76, 1.3, 19.35], [0.8, 0.85, 32.92], [2.68, 0.48, 31.76], [-2.97, 6.65, 30.49], [0.77, 0.88, 27.47], [2.66, 0.51, 26.24], [-2.99, 6.68, 25.0], [0.86, 0.93, 21.8], [2.73, 0.57, 20.6], [-2.91, 6.73, 19.33], [4.57, 5.2, 32.92], [-2.34, 4.83, 31.76], [5.2, 3.38, 30.49], [4.54, 5.23, 27.47], [-2.36, 4.86, 26.24], [5.17, 3.41, 25.0], [4.63, 5.29, 21.8], [-2.28, 4.93, 20.6], [5.25, 3.47, 19.35], [3.94, 1.94, 32.92], [5.82, 1.57, 31.76], [4.57, 0.12, 30.49], [3.91, 1.97, 27.47], [5.8, 1.6, 26.24], [4.54, 0.15, 25.0], [4.0, 2.02, 21.81], [5.88, 1.66, 20.61], [4.62, 0.22, 19.35], [2.06, 7.37, 32.92], [3.94, 7.01, 31.76], [2.69, 5.56, 30.49], [2.03, 7.4, 27.47], [3.91, 7.04, 26.24], [2.66, 5.59, 25.0], [2.11, 7.46, 21.8], [4.0, 7.09, 20.6], [2.74, 5.65, 19.33]], "largest_force_eV_per_A": 0.074}, "run_times": ["structure search with the learned potential PET-MAD and D3 (108 atoms): 100 s on 16 vCPUs (AMD EPYC).", "r²SCAN+rVV10 relaxation of a slab in our DFT code, 2 runs (45 to 108 atoms): 43 to 259 s each on 16 vCPUs (Intel Xeon).", "r²SCAN+rVV10 single point of a slab in our DFT code, 2 runs (45 to 108 atoms): 51 to 243 s each on 16 vCPUs (Intel Xeon).", "r²SCAN+rVV10 relaxation of a slab in our DFT code (63 atoms): 229 s on 16 vCPUs (Intel Xeon).", "r²SCAN+rVV10 single point of a slab in our DFT code (63 atoms): 232 s on 16 vCPUs (Intel Xeon)."]}